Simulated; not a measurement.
{"formula": "AgNpBr6", "space_group": "C2/m", "property": "a calculation that gave no result", "of": {"calculation": "a fit to the energies of spin orders", "settings": {"transition": "Curie"}}, "method": {"name": "a fit to the energies of spin orders, for the crystal as relaxed in r²SCAN+rVV10", "program": "The DFT code for the ground state"}, "notes": ["The remaining notes are on the crystal's structure and ground state.", "A partly filled 5f shell has several states in r²SCAN, and a calculation can end in one that is up to 0.1 eV per atom above the lowest, with another gap and another ranking of the magnetic orders.", "The ground state's moments on neptunium are the spins alone, without the orbital moments that spin–orbit coupling brings. The real moments on neptunium, and their order, may be quite different, or they may vanish.", "r²SCAN puts the filled 5f levels of neptunium too high and the empty ones too low, so the real gap may be much wider than r²SCAN's, as it was by 1.5 to 2 eV in our tests of three dioxides.", "r²SCAN+rVV10 can choose the wrong magnetic order, or give one to a crystal that really has none."], "structure": {"cell": {"a": 6.869, "b": 11.502, "c": 6.908, "beta": 112.78}, "sites": [["Ag", "2a", 0, 0, 0], ["Np", "2d", 0, 0.5, 0.5], ["Br", "4i", 0.2675, 0, 0.7354], ["Br", "8j", 0.2646, 0.3321, 0.7598]], "relaxed_in": "r²SCAN+rVV10", "starting_structure": "a calculated one from the Alexandria database"}, "ground_state": {"method": "r²SCAN+rVV10", "program": "dft", "energy_above_hull_meV_per_atom": 1, "magnetic_order": "ferrimagnetic"}, "notes_on_the_results": {"notes": ["The calculation in r²SCAN+rVV10 gave no ordering temperature. The couplings were to be fitted to the energies of collinear orders. 14 runs were made, in cells of up to 32 atoms, of which 9 are left out, for moments that changed their sizes or directions. The k-meshes have 24 to 84 points. That leaves too few to fix the couplings, so there are no values. Spins that turn over or change size with their order don't follow a Heisenberg model."]}, "run_times": {"this_calculation": ["r²SCAN+rVV10 single point, 2 runs (8 atoms, 84 k-points, spin-polarised): 61 to 67 s each on 4 vCPUs (Intel Xeon).", "r²SCAN+rVV10 single point, 12 runs (spin-polarised): from 49 s (16 atoms, 48 k-points) to 3.1 min (32 atoms, 24 k-points) on 16 vCPUs (Intel Xeon), summing to 22 min.", "Together these used 5.9 vCPU-hours."]}}